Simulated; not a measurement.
{"formula": "Ti2VGa", "space_group": "P4_2/mmc", "property": "electric field gradients and quadrupole couplings", "method": {"name": "r²SCAN", "program": "dft", "known_error": "In our tests on 74 crystals, none a known magnet or with a U, 83 quadrupole couplings lay typically 10% from the measured ones, but small ones can be far off, and in four salts with nearly degenerate d orbitals Fe's Mössbauer splittings were mostly 1.6 to 3 times too large."}, "notes": ["The gradients are for atoms at rest. Vzz is the tensor's principal value of largest size. A coupling is the size of eQVzz/h, for the isotope's tabulated quadrupole moment Q (Stone, IAEA, INDC(NDS)-0833, 2021).", "The gradients are those of the magnetic state, whose order, uneven filling of the orbitals or slight distortion can give a site a gradient or an asymmetry that the structure's symmetry forbids. Where it makes a site's atoms differ, the largest is given. An NQR line leaves out the hyperfine field of that order, which would split it.", "The remaining notes are on the crystal's structure and ground state.", "r²SCAN can give a metal moments that are too large, or that the real one lacks, and can choose the wrong order."], "caution": "Some of these results are doubtful; see the notes after them.", "structure": {"cell": {"a": 4.977, "c": 5.018}, "sites": [["Ti", "4j", 0.2524, 0, 0], ["V", "2f", 0.5, 0.5, 0.25], ["Ga", "2c", 0, 0.5, 0]], "relaxed_in": "r²SCAN", "starting_structure": "a calculated one from the Open Quantum Materials Database"}, "values": {"sites": {"Ti": {"Vzz_1e21_V_per_m2": 4.0, "asymmetry": 0.01, "isotope": "49Ti", "quadrupole_coupling_size_MHz": 23.9, "highest_NQR_line_MHz": 5.12}, "V": {"Vzz_1e21_V_per_m2": 0.75, "asymmetry": 0.0, "isotope": "51V", "quadrupole_coupling_size_MHz": 0.937, "highest_NQR_line_MHz": 0.201}, "Ga": {"Vzz_1e21_V_per_m2": 1.0, "asymmetry": 0.95, "Vzz_axis": "at right angles to c", "isotope": "69Ga", "quadrupole_coupling_size_MHz": 4.11, "highest_NQR_line_MHz": 2.35}}}, "ground_state": {"method": "r²SCAN", "program": "dft", "energy_above_hull_meV_per_atom": 35, "magnetic_order": "antiferromagnetic"}, "notes_on_the_results": {"notes": ["By Löwdin's projections, Ga's p orbital along the axis of Vzz holds 1.00 electrons, and the two across it 1.00 each on average. These counts move charge from anions to cations, so they compare only between sites with like neighbours, and to about 0.03 electron. In our tests an imbalance of under 0.2 electron followed the gradient poorly.", "At Ti and V, a coarser mesh of k-points may change the gradient by up to a quarter, or by 0.04 × 10²¹ V/m² where it is small.", "Where the asymmetry is near 1, Vzz's sign and axis say little."]}, "run_times": {"this_property": ["r²SCAN single point with electric field gradients, 2 runs (16 atoms, spin-polarised): 24 s (784 k-points) and 39 s (350 k-points) on 16 vCPUs.", "r²SCAN single point (16 atoms, 350 k-points, spin-polarised): 42 s on 16 vCPUs (Intel Xeon).", "Together these used 28 vCPU-minutes."]}}